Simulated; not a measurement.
{"formula": "EuTe", "space_group": "Fm-3m", "property": "the elastic constants, and the bulk, shear and Young's moduli", "method": {"name": "small strains, starting from the crystal as relaxed in revPBE", "program": "our DFT code", "run_in": "revPBE", "as_run": ["Our DFT code strained the relaxed crystal, in revPBE."], "in_general": "The cell is strained slightly along each independent direction, its atoms are relaxed, and the elastic constants are read from the stresses, in the ground state's own method and magnetic order. The moduli are Hill's means for a dense polycrystal at 0 K. They say how a perfect crystal gives at first, and nothing of when it yields or breaks. Our DFT code, VASP or ABINIT gives the forces and stresses, and our own scripts fit the constants to them. Outside our DFT code they also relax the atoms, and they correct VASP's stress for its cutoff.", "caveats": ["The ground state's runs didn't search the filling of the open d or f shell, so a state of lower energy, perhaps with a gap, may have been missed."]}, "notes": ["Our DFT code strained the relaxed crystal, in revPBE."], "structure": {"cell": {"a": 6.625}, "sites": [["Eu", "4a", 0, 0, 0], ["Te", "4b", 0.5, 0.5, 0.5]], "relaxed_in": "revPBE", "starting_structure": "a measured one from the Crystallography Open Database"}, "values": {"bulk_modulus_in_GPa": 30, "shear_modulus_in_GPa": 22, "Young's_modulus_in_GPa": 52}, "notes_on_the_results": {"notes": ["Elastic constants in GPa (atoms relaxed under strains of about 2%): C₁₁ = 77.0, C₁₂ = 5.8, C₄₄ = 15.2.", "A polycrystal, by Hill's mean: bulk modulus 29.5 GPa, shear modulus 21.5 GPa, Young's modulus 51.9 GPa, Poisson's ratio 0.21."]}, "run_times": {"this_calculation": ["Our DFT code, revPBE relaxation in a fixed cell for the elastic constants, 2 runs (2 atoms, 18×18×18 k-mesh, spin-polarised, 1 step): 1.7 to 1.8 min each on 16 vCPUs (Intel Xeon).", "Our DFT code, revPBE relaxation in a fixed cell for the elastic constants (2 atoms, 18×18×18 k-mesh, spin-polarised, 1 step): 27 s on 4 vCPUs (Intel Xeon).", "Together these used 58 vCPU-minutes."]}}